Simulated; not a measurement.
{"step": "CH2NH2* → CH2NH* + H*", "face": "W(110)", "about": "Part of a network of reactions for the thermal atomic layer deposition of W on itself. The slab was cut from the crystal at rev-vdW-DF2's lattice (a = 3.172 Å), and is 6.7 Å thick, with its lowest 50% of atoms held. In rev-vdW-DF2's tests of this slab with Cl, CO and an adatom, a finer k-mesh than the energies' moved an energy of adsorption by up to 0.04 eV (2.1%), a wider cell (where the site was the same) by 0.010 eV (0.5%), and more held layers by 0.02 eV (0.8%), where the percentages are of those energies' mean size.", "method": "Plane-wave PAW DFT in our DFT code. rev-vdW-DF2 made the structures and vibrations, from starts that learned potentials proposed, and r²SCAN+rVV10, optB88-vdW and RPBE are single points on those structures. optB88-vdW is close kin to rev-vdW-DF2, so their agreement shows little, and RPBE has no dispersion, so it binds large fragments too weakly. A star marks what is adsorbed. Each fragment is alone in its cell on a clean face, where a film that grows is crowded and rough. Energies are electronic, with no zero-point energy unless they say so. The slab is W64, with its lowest 32 atoms held, in a cell of 1.14 nm² by 22.5 Å, with a dipole correction. Its k-mesh is 3×3 for structures and 3×3 for energies, which are extrapolated from a Gaussian smearing of 0.2 eV. Each energy had a search for lower electronic states. rev-vdW-DF2's also tested for a magnet, and the other methods have spin only where it found one. Wavenumbers are with the slab held still, so by the reduced mass the stretch of a bond to one of its atoms is too low, by up to about half where that atom is much the lighter. Reactants and products are each at their lowest found, and apart, from runs that aren't among those timed here. Atoms count as bonded within 1.22 times the sum of their covalent radii plus 0.1 Å, and hollows of different stacking aren't told apart.", "search": "The learned potential PET-MAD began 18 scans and 40 guesses with the bonds half made, and refined the lowest, which it also tried at 24 other places. Another learned potential climbed from 32 copies of the lowest tops. DFT tried 2 of the lowest paths, and a lower one may exist. Moves between sites and conformers are taken to be faster than the step. One calculator jumped between all these structures, which is the likely cause of any warning on its trajectory's energy.", "known_errors": ["Against 15 barriers of small molecules on Ru, Rh, Ir and NiAl, derived from measurements (three are those of functionals that match molecular beams, one of them RPBE), the mean absolute error was 0.41 eV (46% of the mean size) in rev-vdW-DF2, 0.50 (55%) in r²SCAN+rVV10, 0.35 (39%) in optB88-vdW and 0.16 (18%) in RPBE. On average rev-vdW-DF2 put the 7 from the gas 0.56 eV (77%) too low, the 5 splittings on the surface 0.29 eV (31%) too low and the 3 recombinations 0.28 eV (22%) too high. In rev-vdW-DF2, 29 differences between them of over 0.2 eV (0.87 on average) were 58% off, and 86% had the right sign. So rev-vdW-DF2 missed our pass mark (0.2 eV and 25%, with differences under 50% off and 85% right in sign). RPBE met it. Trends between faces are barely tested. No measured case had a halogen, a precursor or a large ligand, or was on Mo or a silicide.", "A random 162 steps were searched again on PET-MAD alone, about three times as hard and from another seed. In rev-vdW-DF2 its top was over 0.1 eV lower (about 14% of a typical barrier) in 24, and that much higher in 11. Only 10 of the lower ones were converged saddles that lead to the products, and those were at most 0.5 eV lower.", "As a test of the program alone, VASP made r²SCAN+rVV10 single points on the same structures for 1099 steps of smaller fragments without spin. Its barriers differed from our DFT code's by a mean 0.004 eV (0.6% of their mean size), and by at most 0.03."], "outcome": "The top is a saddle that was converged on DFT's forces, with a negative curvature along its mode. DFT relaxations from its two sides gave the structures before and after it. Those could stop at 0.05 eV/Å, so either may be a shelf and no true minimum.", "top_above_the_reactants_eV": {"rev-vdW-DF2": 0.94, "r²SCAN+rVV10": 0.95, "optB88-vdW": 1.03, "RPBE": 1.03, "range": "0.09 eV, 9% of their mean size (0.09 eV without RPBE)"}, "reaction_energy_eV": {"rev-vdW-DF2": -0.9, "r²SCAN+rVV10": -1.08, "optB88-vdW": -0.85, "RPBE": -0.8, "range": "0.28 eV, 31% of their mean size (0.23 eV without RPBE)", "signs": "agree"}, "rates": {"about": "By transition-state theory, at kT/h over the highest in free energy of the top and the two sides, with no tunnelling, diffusion or count of equivalent paths. Where two fragments meet, a constant is per site, and is to be multiplied by both coverages. The adsorbate's atoms vibrate harmonically on a rigid slab, with imaginary modes and those under 50 cm⁻¹ raised to that, which understates the entropy of what is loosely bound.", "°C": [200, 300, 400], "forward": {"rev-vdW-DF2_zero_point_change_to_the_top_eV": -0.18, "rev-vdW-DF2_prefactor_over_the_top_at_300_°C_per_s": "5.9e+12", "log10_rate_constant_per_s": {"rev-vdW-DF2": [4.6, 6.1, 7.1], "r²SCAN+rVV10": [4.6, 6.1, 7.1], "optB88-vdW": [3.7, 5.4, 6.5], "RPBE": [3.7, 5.3, 6.5], "range": [0.9, 0.8, 0.6], "range_without_RPBE": [0.9, 0.7, 0.6]}}, "backward": {"rev-vdW-DF2_zero_point_change_to_the_top_eV": -0.01, "rev-vdW-DF2_prefactor_over_the_top_at_300_°C_per_s": "1.3e+13", "log10_rate_constant_per_s": {"rev-vdW-DF2": [-6.5, -3.0, -0.6], "r²SCAN+rVV10": [-8.3, -4.6, -1.9], "optB88-vdW": [-6.8, -3.3, -0.8], "RPBE": [-6.3, -2.9, -0.5], "range": [2.0, 1.7, 1.4], "range_without_RPBE": [1.8, 1.6, 1.3]}}}, "in_rev-vdW-DF2": {"apart": {"CH2NH2*": "C to 2 W; N to 1 W", "CH2NH*": "C to 3 W; H to 1 W; N to 2 W", "H*": "H to 3 W"}, "along_the_path": {"before": {"eV_against_the_top_on_the_structures_mesh": -0.95, "parting_N4–H6_Å": 1.03, "bonded": "C to 2 W; N to 1 W"}, "top": {"eV_against_the_top_on_the_structures_mesh": 0.0, "parting_N4–H6_Å": 1.3, "bonded": "C to 2 W; H to 1 W (×2); N to 2 W"}, "after": {"eV_against_the_top_on_the_structures_mesh": -1.62, "parting_N4–H6_Å": 2.88, "bonded": "C to 2 W; H to 1 W; N to 2 W; H to 3 W"}}, "at_the_top": {"bonds_to_the_slab_Å": {"C1–W(s)": [2.26, 2.35], "H2–W(s)": [2.08], "N4–W(s)": [2.27, 2.3], "H6–W(s)": [1.94]}, "own_bonds_Å": {"C1–H2": 1.15, "C1–H3": 1.09, "C1–N4": 1.45, "N4–H5": 1.03, "N4–H6": 1.3}, "bader_charge_e": -0.63, "bader_charges_e": {"C1": -0.09, "H2": -0.0, "H3": 0.07, "N4": -1.1, "H5": 0.4, "H6": 0.1}, "work_function_eV": {"clean": 5.02, "with_it": 4.36}, "d_band_centre_of_the_bonded_atoms_when_clean_eV": 0.0, "largest_move_of_a_slab_atom_Å": 0.13, "wavenumbers_cm-1": "1254i 164 209 252 417 491 597 707 909 999 1046 1121 1209 1367 1512 2364 3037 3343", "structure_Å": "C1 0.00 0.00 1.90; H2 0.55 -1.01 2.06; H3 -0.76 0.07 2.69; N4 0.95 1.09 1.88; H5 0.93 1.77 2.65; H6 2.07 0.45 1.75; W(s) -0.47 1.32 0.13; W(s) 0.43 -1.30 0.00; W(s) 2.29 1.29 0.02"}}, "run_times": ["a search for a fragment's poses with the learned potential PET-MAD (70 atoms): 121 s on 16 vCPUs (AMD EPYC).", "a search for a step's saddles with the learned potential PET-MAD (70 atoms): 631 s on 16 vCPUs (AMD EPYC).", "rev-vdW-DF2 search for a saddle and its ends in our DFT code, with the learned potential PET-MAD choosing the steps (70 atoms): 3,619 s on 16 vCPUs (Intel Xeon).", "rev-vdW-DF2 relaxation of a slab in our DFT code (64 atoms): 78 s on 16 vCPUs (Intel Xeon).", "rev-vdW-DF2 single point on a slab in our DFT code, with a search for lower electronic states, 3 runs (64 to 70 atoms): 35 to 337 s each on 16 vCPUs (AMD EPYC).", "r²SCAN+rVV10 single point on a slab in our DFT code, with a search for lower electronic states, 2 runs (64 to 70 atoms): 161 to 196 s each on 16 vCPUs (AMD EPYC, Intel Xeon).", "optB88-vdW single point on a slab in our DFT code, with a search for lower electronic states, 2 runs (64 to 70 atoms): 55 to 75 s each on 16 vCPUs (AMD EPYC, Intel Xeon).", "RPBE single point on a slab in our DFT code, with a search for lower electronic states, 2 runs (64 to 70 atoms): 36 to 126 s each on 16 vCPUs (AMD EPYC, Intel Xeon).", "searches for saddles and their ends with a learned potential, and not DFT (70 atoms): 5 s on one shared H100.", "rev-vdW-DF2 force constants of an adsorbate by finite differences in our DFT code (70 atoms): 965 s on 16 vCPUs (AMD EPYC)."]}